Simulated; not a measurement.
{"formula": "MnRhSi", "space_group": "P-62m", "property": "orbital make-up of the electronic states", "method": {"name": "r²SCAN, with Löwdin's projections of the states", "program": "our DFT code", "known_error": "In our tests on 61 crystals, our DFT code and VASP agreed within 0.05 eV on a centre and 1 point on a share nine times in ten, but another choice of orbitals often changes a share by 10 to 60% of itself, and typically moves a centre by 0.1 eV, or by 0.3 for an early metal's d and 0.7 for a metal's p."}, "notes": ["Our DFT code projects the states on free atoms' orbitals, made orthogonal by Löwdin's method, and our own script averages over energy, so counts and shares are approximate.", "A shell's centre is the mean energy of the middle 80% of its filled states, over all its element's atoms, and its marks are the means around their 10% and 90% points. Its count includes its share of the bonds, so a formally empty shell has one too.", "Energies are from the Fermi level, and states are counted down to −12 eV, or −17 for Si 3p. A shell may have gaps between its marks, so its centre is a mean and needn't be a level. Weight in a distant band can pull a mark far out, and the centre too.", "Densities of states are of both spins, and are converged to about 5%, except beside narrow peaks and in dips. Those at the Fermi level are averaged over about 0.1 eV, so beside a steep edge they take in its tail.", "The rest of the states lies in shells that aren't named, such as most elements' outer s, or in no orbital, as between the atoms. Most metals' empty p shells aren't projected on, so their neighbours' counts and shares take in part of that weight.", "The remaining notes are on the crystal's structure and ground state.", "r²SCAN can give a metal moments that are too large, or that the real one lacks, and can choose the wrong order.", "r²SCAN's large moments on Mn made several metals' volumes over 5% too large in our tests."], "values": {"filled_shells": {"Mn 3d": {"electrons_per_atom": 5.6, "centre_eV": -3.12, "lower_mark_eV": -5.0, "upper_mark_eV": -1.3}, "Rh 4d": {"electrons_per_atom": 8.4, "centre_eV": -3.32, "lower_mark_eV": -5.7, "upper_mark_eV": -1.3}, "Si 3p": {"electrons_per_atom": 3.1, "centre_eV": -4.18, "lower_mark_eV": -6.4, "upper_mark_eV": -1.0}}, "states_at_the_fermi_level_per_eV_per_atom": 0.25, "mean_states_per_eV_per_atom_in_ranges_from_the_fermi_level": {"−1.5 to 0 eV": 0.55, "−0.3 to 0 eV": 0.28, "0 to 0.3 eV": 0.33, "0 to 1.5 eV": 0.45}, "shares_at_the_fermi_level_percent": {"Rh 4d": 34, "Mn 3d": 28, "Si 3p": 23, "the rest": 15}, "states_at_the_fermi_level_per_eV_per_atom_of_its_element": {"Mn 3d": 0.21, "Rh 4d": 0.25, "Si 3p": 0.17}}, "structure": {"cell": {"a": 6.363, "c": 3.545}, "sites": [["Mn", "3f", 0.4071, 0, 0], ["Rh", "3g", 0.7424, 0, 0.5], ["Si", "1a", 0, 0, 0], ["Si", "2d", "1/3", "2/3", 0.5]], "relaxed_in": "r²SCAN", "starting_structure": "a calculated one from the Open Quantum Materials Database"}, "ground_state": {"method": "r²SCAN", "program": "our DFT code", "energy_above_hull_meV_per_atom": 0, "magnetic_order": "ferromagnetic"}, "notes_on_the_results": {"notes": ["Within 1.5 eV of the Fermi level the density of states, per eV and atom and averaged over about 0.1 eV, is highest (1.18) at the lower end of that range. Within 1.5 eV of the Fermi level it is lowest (0.25) at the Fermi level."]}, "run_times": {"this_property": ["Our DFT code, r²SCAN single point with density of states (9 atoms, 490 k-points, 2,736-point k-mesh for the density of states, spin-polarised): 47 s on 16 vCPUs (AMD EPYC)."]}}